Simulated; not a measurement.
{"formula": "Y2CrAlC", "space_group": "P4/mmm", "property": "orbital make-up of the electronic states", "method": {"name": "r²SCAN, with Löwdin's projections of the states", "program": "our DFT code", "known_error": "In our tests on 61 crystals, our DFT code and VASP agreed within 0.05 eV on a centre and 1 point on a share nine times in ten, but another choice of orbitals often changes a share by 10 to 60% of itself, and typically moves a centre by 0.1 eV, or by 0.3 for an early metal's d and 0.7 for a metal's p."}, "notes": ["Our DFT code projects the states on free atoms' orbitals, made orthogonal by Löwdin's method, and our own script averages over energy, so counts and shares are approximate.", "A shell's centre is the mean energy of the middle 80% of its filled states, over all its element's atoms, and its marks are the means around their 10% and 90% points. Its count includes its share of the bonds, so a formally empty shell has one too.", "Energies are from the Fermi level, and states are counted down to −17 eV. A shell may have gaps between its marks, so its centre is a mean and needn't be a level. Weight in a distant band can pull a mark far out, and the centre too.", "Densities of states are of both spins, and are converged to about 5%, except beside narrow peaks and in dips. Those at the Fermi level are averaged over about 0.1 eV, so beside a steep edge they take in its tail.", "The rest of the states lies in shells that aren't named, such as most elements' outer s, or in no orbital, as between the atoms. Most metals' empty p shells aren't projected on, so their neighbours' counts and shares take in part of that weight.", "The d shell of Y is wide enough to take in part of the neighbours' states, so its weight in the filled states and at the Fermi level can be too high.", "The remaining notes are on the crystal's structure and ground state.", "r²SCAN puts the magnetic metals Cr, Fe and Co too low in energy beside many of their compounds, so one that has been made can seem unstable, most of all where that element is among its competing phases.", "r²SCAN can give a metal moments that are too large, or that the real one lacks, and can choose the wrong order."], "structure": {"cell": {"a": 4.986, "c": 3.919}, "sites": [["Y", "2e", 0, 0.5, 0.5], ["Cr", "1a", 0, 0, 0], ["Al", "1c", 0.5, 0.5, 0], ["C", "1b", 0, 0, 0.5]], "relaxed_in": "r²SCAN", "starting_structure": "a calculated one from the Alexandria database"}, "values": {"filled_shells": {"Y 4d": {"electrons_per_atom": 2.1, "centre_eV": -2.32, "lower_mark_eV": null, "upper_mark_eV": -0.4}, "Cr 3d": {"electrons_per_atom": 4.8, "centre_eV": -2.38, "lower_mark_eV": -4.5, "upper_mark_eV": -1.1}, "Al 3p": {"electrons_per_atom": 2.3, "centre_eV": -1.79, "lower_mark_eV": -3.7, "upper_mark_eV": -0.7}, "C 2p": {"electrons_per_atom": 3.4, "centre_eV": -3.08, "lower_mark_eV": -4.6, "upper_mark_eV": -1.5}}, "states_at_the_fermi_level_per_eV_per_atom": 0.34, "mean_states_per_eV_per_atom_in_ranges_from_the_fermi_level": {"−1.5 to 0 eV": 0.5, "−0.3 to 0 eV": 0.35, "0 to 0.3 eV": 0.39, "0 to 1.5 eV": 0.67}, "shares_at_the_fermi_level_percent": {"Y 4d": 51, "Cr 3d": 22, "Al 3p": 14, "C 2p": 6, "the rest": 8}, "states_at_the_fermi_level_per_eV_per_atom_of_its_element": {"Y 4d": 0.43, "Cr 3d": 0.37, "Al 3p": 0.24, "C 2p": 0.1}}, "ground_state": {"method": "r²SCAN", "program": "our DFT code", "energy_above_hull_meV_per_atom": 61, "magnetic_order": "antiferromagnetic"}, "notes_on_the_results": {"notes": ["Part of Y 4d lies far down, among the s bands, which pull its lower mark down to −6.3 eV, so that isn't given as a value.", "Within 1.5 eV of the Fermi level the density of states, per eV and atom and averaged over about 0.1 eV, is highest (1.06) at +1.25 eV. Within 1.5 eV of the Fermi level it is lowest (0.23) at −0.90 eV."]}, "run_times": {"this_property": ["Our DFT code, r²SCAN single point with density of states (10 atoms, 225 k-points, 1,700-point k-mesh for the density of states, spin-polarised): 14 s on 16 vCPUs (AMD EPYC)."]}}